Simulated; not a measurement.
{"formula": "RbK2PuI6", "space_group": "R3", "property": "electric field gradients and quadrupole couplings", "method": {"name": "r²SCAN+U (U = 1 eV on Pu)", "program": "dft", "known_error": "In our tests on 74 crystals, none a known magnet or with a U, 83 quadrupole couplings lay typically 10% from the measured ones, but small ones can be far off, and in four salts with nearly degenerate d orbitals Fe's Mössbauer splittings were mostly 1.6 to 3 times too large."}, "notes": ["The gradients are for atoms at rest. Vzz is the tensor's principal value of largest size. A coupling is the size of eQVzz/h, for the isotope's tabulated quadrupole moment Q (Stone, IAEA, INDC(NDS)-0833, 2021). A site's number counts its element's sites in the structure's order.", "Spin–orbit coupling is left out, which can move the gradients at and beside Pu and I. In our tests it moved some heavy elements' by next to nothing, and Bi's in Bi₂Se₃ by over half.", "The remaining notes are on the crystal's structure and ground state.", "With spin–orbit coupling a gap in r²SCAN+U is usually too narrow, so it needn't be nearer the real one than the gap without.", "r²SCAN+U can choose the wrong magnetic order, or give one to a crystal that really has none."], "caution": "The crystal's structure or ground state is in some doubt; see the notes after the results.", "values": {"sites": {"Rb": {"Vzz_1e21_V_per_m2": 0.78, "asymmetry": 0.23, "isotope": "87Rb", "quadrupole_coupling_size_MHz": 2.52, "highest_NQR_line_MHz": 1.27}, "K1": {"Vzz_1e21_V_per_m2": 0.62, "asymmetry": 0.03, "isotope": "39K", "quadrupole_coupling_size_MHz": 0.898, "highest_NQR_line_MHz": 0.449}, "K2": {"Vzz_1e21_V_per_m2": 0.111, "asymmetry": 0.18, "isotope": "39K", "quadrupole_coupling_size_MHz": 0.162, "highest_NQR_line_MHz": 0.081}, "Pu": {"Vzz_1e21_V_per_m2": null}, "I1": {"Vzz_1e21_V_per_m2": 15.3, "asymmetry": 0.39, "Vzz_axis": "towards a neighbouring Pu", "isotope": "127I", "quadrupole_coupling_size_MHz": 254, "highest_NQR_line_MHz": 74.1}, "I2": {"Vzz_1e21_V_per_m2": 14.1, "asymmetry": 0.32, "Vzz_axis": "towards a neighbouring Pu", "isotope": "127I", "quadrupole_coupling_size_MHz": 235, "highest_NQR_line_MHz": 69.2}}}, "structure": {"cell": {"a": 8.735, "c": 22.991}, "sites": [["Rb", "3a", 0, 0, 0], ["K", "3a", 0, 0, 0.1972], ["K", "3a", 0, 0, 0.7106], ["Pu", "3a", 0, 0, 0.5109], ["I", "9b", 0.0517, 0.3524, 0.1028], ["I", "9b", 0.0537, 0.6698, 0.2618]], "relaxed_in": "r²SCAN+U (U = 1 eV on Pu)", "starting_structure": "a calculated one from the Alexandria database"}, "ground_state": {"method": "r²SCAN+U", "program": "dft", "energy_above_hull_meV_per_atom": 25, "magnetic_order": "ferromagnetic", "kind_of_order_is_decided_in_this_method": false}, "notes_on_the_results": {"notes": ["In 10²¹ V/m², Vzz comes out as +5.54 (asymmetry 0.34) at Pu. That isn't given as a value, since the f shell may be partly filled, and this calculation can't be relied on for which of its orbitals are filled.", "By Löwdin's projections, I1's p orbital along the axis of Vzz holds 1.75 electrons, and the two across it 1.88 each on average; I2's p orbital along the axis of Vzz holds 1.75 electrons, and the two across it 1.88 each on average. These counts move charge from anions to cations, so they compare only between sites with like neighbours, and to about 0.03 electron. In our tests an imbalance of under 0.2 electron followed the gradient poorly.", "The gradients are those of the magnetic state, whose order, uneven filling of the orbitals or slight distortion can give a site a gradient or an asymmetry that the structure's symmetry forbids. Where it makes a site's atoms differ, the largest is given. Vzz runs from +11.7 to +15.3 at I1 and from +10.2 to +14.1 at I2. An NQR line leaves out the hyperfine field of that order, which would split it.", "The remaining notes are on the crystal's structure and ground state.", "The ground state's moments on plutonium are the spins alone, without the orbital moments that spin–orbit coupling brings. The real moments on plutonium, and their order, may be quite different, or they may vanish.", "The magnetic order is undecided, since the lowest states are too close to rank with confidence. The spins lie 8.7 Å or more apart and hardly couple, so they would be paramagnetic at all but the lowest temperatures.", "An order of the f orbitals shifts atoms by up to 0.02 Å, which is averaged out in the structure that is given.", "The electrons with a U may settle in several states, and this is the lowest that a search found in this cell."]}, "run_times": {"this_property": ["r²SCAN+U single point with electric field gradients (10 atoms, 80 k-points, spin-polarised): 1.8 min on 16 vCPUs (Intel Xeon).", "r²SCAN+U single point (10 atoms, 80 k-points, spin-polarised): 2.0 min on 16 vCPUs (Intel Xeon).", "Together these used 62 vCPU-minutes."]}}